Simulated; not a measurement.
{"material": "amorphous Hf₆₃Zr₂₀Al₁₇ oxide", "family": "amorphous high-κ oxides", "design": {"base": "Hf", "second": "Al", "second_percent": 17, "third": "Zr", "third_percent": 20, "fourth": null, "fourth_percent": 0, "nitrogen": 0}, "nominal_atomic_percent": {"Al": 5.83, "Hf": 21.61, "O": 65.69, "Zr": 6.86}, "method": "The learned potential PET-MAD-S 1.6 cooled 6 melts of about 102 atoms (starting temperature 4300 to 4500 K) at 95 to 99 K/ps, with its pressure corrected to DFT's, to 45% of their starting temperature, and then to 300 K in a few ps. r²SCAN+rVV10 then relaxed each glass's atoms and volume at 0 K. Springs kept the hot anions from pairing. So fast a quench leaves more disorder than a real glass has, and the composition may really crystallise or unmix. VASP then calculated the cells in r²SCAN+rVV10 at one k-point, without spin. A cell counts as relaxed if no force is over 0.15 eV/Å. A learned potential proposes how the ions follow a strain or a field, and directions in which it slides are pinned. That can leave one cell's modulus a fifth too high. The moduli are Voigt's averages, an upper bound. Neighbours are counted within 1.32 times the cation's usual distance to its three nearest anions, and their means are over the cations. The mean bond length averages each kind of bond's median. The formation energy is from the elements' crystals and molecules, whose runs had their own cutoff and k-meshes, with no correction. The electrons' responses are plain r²SCAN's. The spectrum is of independent electrons on a finer mesh, with the empty bands raised by HSE06's shift. Tauc's line is fitted where α is 30,000 to 200,000 per cm, and no gap is given where it ends well below the cells' lowest transitions. The index is at 633 nm, from ε∞ in a finite field, with that spectrum's dispersion.", "check_against_measurements": {"summary": "Against measurements on dense films and bulk glasses of oxides and oxynitrides, this method's mean error, and its root-mean-square error in a change, were: density 1% low and 5% (45 cases); Young's modulus 18% low and 21% (29 cases); index 1% high and 3% (34 cases); dielectric constant κ 3% low and 37% (76 cases); Tauc gap 13% low and 23% (31 cases, and 1 with no value). Over amorphous materials of all sorts, they were 1% high and 2% for 50 bond lengths, and 1% high and 13% for 53 coordination numbers. No formation energy or thermal conductivity was compared.", "properties": {"density": {"bar": "met", "least_change_taken_as_resolved": "12%"}, "Young's modulus": {"bar": "missed, with an error in a change of 21% (23% among films), against a bar of 11% and 64% for predicting no change", "least_change_taken_as_resolved": "26%"}, "refractive index": {"bar": "missed, with an error in a change of 4.1% among films, against a bar of 3.5% and 19% for predicting no change", "least_change_taken_as_resolved": "7%"}, "dielectric constant κ": {"bar": "missed, with an error in a change of 37% (45% among films), against a bar of 15% and 90% for predicting no change", "least_change_taken_as_resolved": "57%"}, "Tauc gap": {"bar": "missed, with an error in a change of 23%, against a bar of 9% and 39% for predicting no change", "least_change_taken_as_resolved": "26%"}, "mean bond length": {"bar": "missed, with an error in a change of 2.7% among films, against a bar of 2% and 22% for predicting no change", "least_change_taken_as_resolved": "4%"}, "mean coordination number": {"bar": "missed, with an error in a change of 13% (15% among films), against a bar of 10% and 69% for predicting no change", "least_change_taken_as_resolved": "17%"}}}, "density_g_per_cm3": {"mean": 7.794, "standard_error": 0.06, "cells": 6}, "youngs_modulus_gpa": {"mean": 140.256, "standard_error": 6.966, "cells": 6}, "refractive_index": {"mean": 2.069, "standard_error": 0.007, "cells": 4}, "static_dielectric_constant": {"mean": 18.869, "standard_error": 0.214, "cells": 4}, "tauc_gap_ev": {"mean": 5.302, "standard_error": 0.021, "cells": 4}, "mean_coordination": {"mean": 6.1, "standard_error": 0.027, "cells": 6}, "mean_bond_length_angstrom": {"mean": 2.072, "standard_error": 0.004, "cells": 6}, "formation_energy_ev_per_atom": {"mean": -3.624, "standard_error": 0.006, "cells": 6}, "reuss_lower_bound_on_youngs_modulus_gpa": 125.473, "neighbours": {"Al": {"O": {"number": 4.611, "median_distance_angstrom": 1.803}}, "Hf": {"O": {"number": 6.394, "median_distance_angstrom": 2.103}}, "O": {"Al": {"number": 0.413, "median_distance_angstrom": 1.803}, "Hf": {"number": 2.1, "median_distance_angstrom": 2.103}, "Zr": {"number": 0.674, "median_distance_angstrom": 2.141}}, "Zr": {"O": {"number": 6.452, "median_distance_angstrom": 2.141}}}, "spectrum": {"note": "Near and below the gap it includes the defect states that so fast a quench leaves.", "photon_energy_ev": [4.3, 4.8, 5.3, 5.8, 6.3, 6.8, 7.3, 7.8, 8.3], "epsilon_2": [0.0, 0.0, 0.04, 0.305, 1.051, 2.29, 3.69, 4.704, 5.158]}, "notes_on_the_results": {"remarks": ["HSE06's highest filled and lowest empty levels at Γ, which may be a defect's, lie 5.14, 5.21, 5.21, 5.11 eV apart in the cells. It puts the six levels on each side of the gap 1.15 eV further apart, on average, than r²SCAN does.", "Tauc's line is fitted to the cells' mean r²SCAN spectrum of independent electrons, raised by that much, where α is 30,000 to 200,000 cm⁻¹. α first reaches 10,000 cm⁻¹ at 5.50 eV and 100,000 cm⁻¹ at 6.20 eV.", "The cells' own indices are 2.052, 2.085, 2.067, 2.073, and those cells' mean density is 7.864 g/cm³."]}, "run_times": ["melt and quench on the learned potential PET-MAD-S 1.6 (with VASP's single points, to correct its pressure), 6 runs (102 atoms): 7,606 to 7,983 s each on 4 vCPUs (AMD EPYC).", "r²SCAN+rVV10 relaxation in VASP, 6 runs (102 atoms): 493 to 1,120 s each on 16 vCPUs (AMD EPYC).", "r²SCAN response to a field in VASP, 4 runs (102 atoms): 883 to 2,262 s each on 16 vCPUs (AMD EPYC, Intel Xeon).", "r²SCAN+rVV10 force constants in VASP, 4 runs (102 atoms): 471 to 853 s each on 16 vCPUs (AMD EPYC, Intel Xeon).", "r²SCAN+rVV10 elastic constants in VASP, 6 runs (102 atoms): 780 to 1,190 s each on 16 vCPUs (AMD EPYC, Intel Xeon).", "HSE06 levels in VASP, 4 runs (102 atoms): 171 to 237 s each on 16 vCPUs (AMD EPYC, Intel Xeon).", "r²SCAN optical spectrum in VASP, 4 runs (102 atoms): 863 to 1,766 s each on 16 vCPUs (AMD EPYC)."]}